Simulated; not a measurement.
{"formula": "FrAlH4", "space_group": "I4_1/amd", "property": "refractive index and optical absorption", "method": {"name": "r²SCAN by independent particles, moved to HSE06's gap, without excitons, local fields, phonons or spin–orbit coupling", "program": "dft", "known_error": "In our tests on 54 crystals with direct gaps over 1.2 eV, it missed the refractive index measured below the gap by 3% on average, while Abbe numbers were about a quarter too high, and absorption near the edge was often only half the measured."}, "notes": ["The remaining notes are on the crystal's structure and ground state.", "Nearly all the compounds of Fr from which the hull is built are copies of like elements' compounds, so a missing competing phase is likelier than usual.", "The gap in r²SCAN is typically 20 to 30% too narrow, by our tests."], "structure": {"origin_choice": 2, "cell": {"a": 5.73, "c": 14.672}, "sites": [["Fr", "4a", 0, 0.75, 0.125], ["Al", "4b", 0, 0.25, 0.375], ["H", "16h", 0, 0.0151, 0.3127]], "relaxed_in": "r²SCAN", "starting_structure": "a guess, made by putting other elements into another crystal's structure, with its cell estimated from like compounds, by learned potentials and a fit to DFT's volumes"}, "values": {"refractive_index_at_long_wavelengths": 1.63, "electronic_permittivity": 2.65, "refractive_index_at_589_nm": 1.65, "birefringence_at_long_wavelengths": 0.001, "birefringence_at_589_nm": 0.001, "abbe_number": 33, "onset_of_direct_absorption_at_1_per_μm_eV": 5.89, "onset_above_band_gap_eV": 0.37, "onset_of_direct_absorption_at_10_per_μm_eV": 6.54, "direct_absorption_at_589_nm_per_μm": 0, "efficiency_of_an_ideal_solar_cell_0.5_μm_thick_by_direct_absorption_percent": 0.0}, "ground_state": {"method": "r²SCAN", "program": "dft", "energy_above_hull_meV_per_atom": 0, "magnetic_order": "none"}, "notes_on_the_results": {"notes": ["Every transition is moved up by 0.71 eV, which makes the least direct gap 5.66 eV, as in HSE06. The band gap in HSE06 is 5.52 eV, and without phonons nothing is absorbed between the two.", "The transition across r²SCAN's least direct gap, at Γ, is forbidden or nearly so: its Kane energy 2|p|²/m is under 0.01 eV. The first transition at that point whose mean Kane energy is 1 eV or more lies 0.21 eV higher.", "Some polarisation reaches 1 per μm at 5.87 eV, and at 6.26 eV all of them do, a spread of 0.39 eV. By axis, it is first reached at 5.87 eV across c and 6.26 eV along c.", "Up to 13 eV, the mean ε₂, smoothed by 0.1 eV, has peaks of 5.4 at 7.2 eV and 2.8 at 12.0 eV.", "The onsets share the error of HSE06's gap. In our tests on crystals other than halides to which it gave 4 to 6 eV, HSE06 missed 14 measured band gaps by 0.4 eV on average, nearly always too narrow, and 28 edges of absorption by as much, either way."]}, "run_times": {"this_property": ["HSE06 single point with band energies (12 atoms, 32 k-points, bands at 3 k-points): 10 s on 16 vCPUs (Intel Xeon).", "r²SCAN single point with independent-particle optics, 2 runs (12 atoms, 75 k-points): 14 s (1 k-point for the optics, 28 empty bands) and 63 s (47 empty bands, k·p interpolation between the k-points) on 4 vCPUs (Intel Xeon).", "Together these used 7.8 vCPU-minutes."]}}